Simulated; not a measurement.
{"formula": "Nb2CAs", "space_group": "P6_3/mmc", "property": "a first look at the mean thermal expansion and, from orthorhombic up, each axis's", "method": {"name": "quasi-harmonic phonons in a learned potential, starting from the crystal as relaxed in r²SCAN", "program": "the learned potential PET-OMat", "settings": {"potential": "PET-OMat"}, "run_in": "PET-OMat", "by_quantity": ["Grüneisen parameter: PET-OMat, quasi-harmonic to first order, on a structure that the potential relaxed and DFT didn't, at 300 K", "heat capacity: PET-OMat, quasi-harmonic to first order, at constant pressure, on a structure that the potential relaxed and DFT didn't, at 300 K", "linear thermal expansion: PET-OMat, quasi-harmonic to first order, on a structure that the potential relaxed and DFT didn't, at 300 K; a mean over directions", "mean linear thermal expansion: PET-OMat, quasi-harmonic to first order, on a structure that the potential relaxed and DFT didn't; a mean over directions"], "in_general": "The potential, not DFT, relaxes the crystal, whose phonons are calculated with it pulled and pushed. Grüneisen's relation gives the expansion, at the volume of 0 K. A potential's phonons can change erratically with strain. Which axis expands most is often wrong. The potential gives the forces and stresses. Our own scripts relax the crystal and take its compliance and force constants by finite differences, phonopy interpolates those, and the scripts sum over the modes.", "caveats": ["This first-order formula was chosen here over the full quasi-harmonic one because it matched measured expansions better, and this crystal may have been among those compared."]}, "caution": "Some of these results are doubtful; see the notes after them.", "structure": {"cell": {"a": 3.344, "c": 11.877}, "sites": [["Nb", "4f", "1/3", "2/3", 0.5944], ["C", "2a", 0, 0, 0], ["As", "2c", "1/3", "2/3", 0.25]], "relaxed_in": "r²SCAN", "starting_structure": "a calculated one from the Materials Project"}, "values": {"mean_linear_thermal_expansion_at_300_K_by_a_learned_potential_in_10⁻⁶/K": 7.5, "mean_linear_thermal_expansion_from_300_to_1000_K_by_a_learned_potential_in_10⁻⁶/K": 8.4, "mean_Grüneisen_parameter_at_300_K_by_a_learned_potential": 1.86, "thermal_pressure_coefficient_at_300_K_by_a_learned_potential_in_MPa/K": 4.43, "Reuss_bulk_modulus_at_300_K_by_a_learned_potential_in_GPa": null, "heat_capacity_at_constant_pressure_at_300_K_by_a_learned_potential_in_J/(K·mol_of_atoms)": 21.3, "thermal_expansion_along_a_at_300_K_by_a_learned_potential_in_10⁻⁶/K": 8.6, "thermal_expansion_along_b_at_300_K_by_a_learned_potential_in_10⁻⁶/K": 8.6, "thermal_expansion_along_c_at_300_K_by_a_learned_potential_in_10⁻⁶/K": 5.2}, "notes_on_the_results": {"notes": ["Thermal expansion, quasi-harmonic to first order, in the learned potential PET-OMat, which learned PBE. The potential itself relaxed the crystal, to 14.60 Å³ per atom, and every value here is for that structure, which DFT didn't relax. The phonons are on a dense mesh, with the crystal pulled and pushed a little. The axes are those of its cell in P6_3/mmc, with a = 3.32 and c = 12.21 Å. The values along them are very unsure: the length of our pulls alone can part two equivalent directions by 10 × 10⁻⁶/K, as it did when hcp Zr was treated as orthorhombic. It leaves out electrons, spins, defects, melting and other changes of phase, and any anharmonicity beyond the modes' shift with strain.", "At 300 K the mean linear coefficient is 7.5 × 10⁻⁶/K: 8.6 across c and 5.2 along c. The mean coefficient is 3.9 at 100 K, 6.4 at 200 K, 8.0 at 400 K, 8.3 at 500 K, 8.5 at 700 K, 8.7 at 1000 K and 8.7 at 1300 K, and averages 8.4 from 300 to 1000 K. The modes and the stiffness are kept as at 0 K, so a real crystal's coefficient usually rises further when hot.", "At 300 K the coefficient is the mean Grüneisen parameter, 1.86, times the heat capacity, 2.38 J/(K cm³), over three times the bulk modulus, 197.5 GPa by Reuss's bound, all at the volume that zero-point motion gives at 0 K. The first two multiply to the thermal pressure coefficient, by which the pressure rises at fixed volume: 4.43 MPa/K.", "The lowest third of the modes, at 145 cm⁻¹ on average and with 66% of their kinetic energy on Nb, have a Grüneisen parameter of 1.82, and add 2.8 × 10⁻⁶/K to the mean coefficient. For the middle third (207 cm⁻¹, 62% on Nb) those are 2.01 and 2.9, and for the highest (481 cm⁻¹, 72% on C) 1.71 and 1.8.", "If the cell were held, the thermal pressure would grow by 4.38 across c and 4.66 along c, in MPa/K. The compliances that turn that into strain, at the volume of 0 K, are S₁₁ + S₁₂ = 3.17, S₁₃ = −1.12 and S₃₃ = 3.21 per TPa.", "Zero-point motion changes the static crystal's volume by +0.52%, and warming to 300 K by a further +0.42%. The bulk modulus, 193.2 GPa in the static crystal, rises with that, where a crystal's usually falls. So the 201.1 GPa that it comes to when warm isn't counted as a result, and the coefficients, which are divided by it, are less sure. The heat capacity at 300 K is 21.0 J/(K·mol of atoms) at constant volume, and 21.3 at constant pressure."], "on_the_method": {"caveats": ["The phonons are on a dense mesh, with the crystal pulled and pushed a little. The axes are those of its cell in P6_3/mmc, with a = 3.32 and c = 12.21 Å. The values along them are very unsure: the length of our pulls alone can part two equivalent directions by 10 × 10⁻⁶/K, as it did when hcp Zr was treated as orthorhombic. It leaves out electrons, spins, defects, melting and other changes of phase, and any anharmonicity beyond the modes' shift with strain."]}}, "run_times": {"this_calculation": ["The learned potential PET-OMat, relaxation (8 atoms): 12 s on 4 vCPUs (AMD EPYC).", "The learned potential PET-OMat, relaxation, and quasi-harmonic phonons in supercells (8-atom unit cell): 2.8 min on 4 vCPUs (AMD EPYC).", "Together these used 12 vCPU-minutes."]}}